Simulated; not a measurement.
{"formula": "LaNiRh2", "space_group": "R-3m", "property": "optical response and colour of a metal", "method": {"name": "r²SCAN", "program": "dft", "known_error": "In our tests on 21 metals, its reflectance near 633 nm missed the measured one by 4 percentage points in the median, but by 19 to 28 in copper, TiN and AuAl₂, and in an earlier test by 38 in VN."}, "notes": ["The spectrum is that of independent particles, without local fields or spin–orbit coupling. The free electrons' damping isn't calculated, but taken as 0.1 eV. The transitions between bands are smeared by 0.1 eV, and their lifetimes, which would smooth peaks and dips, are left out.", "A reflectance is a flat surface's at normal incidence, and the colour is that of its mirror reflection in daylight. They and ε are means over polarisations. The film is free-standing and has that mean ε, and the sunlight is AM1.5G. The sphere is far smaller than the wavelength, and a value for a range is a mean over photon energy.", "r²SCAN misplaces the f levels of La, so the transitions from or to them are unreliable.", "The lowest plasmon is taken as the first energy at which ε₁ rises through zero with an ε₂ under 2, or under 5 if that zero is sharp. The strongest peak of energy loss can lie far higher. Over 8 eV ε₁ often grazes zero, so the plasmon can be many eV wide, and another zero could have counted. Its energy hasn't been tested against measurement."], "structure": {"cell": {"a": 5.333, "c": 24.935}, "sites": [["La", "3a", 0, 0, 0], ["La", "6c", 0, 0, 0.1393], ["Ni", "3b", 0, 0, 0.5], ["Ni", "6c", 0, 0, 0.3329], ["Rh", "18h", 0.1663, 0.8337, 0.4134]], "relaxed_in": "r²SCAN", "starting_structure": "a calculated one from the Open Quantum Materials Database"}, "values": {"unscreened_plasma_energy_of_free_electrons_eV": 3.03, "least_unscreened_plasma_energy_over_polarisations_eV": 2.56, "polarisation_of_plasmon_and_onset": "across c", "lowest_plasmon_eV": 10.11, "interband_onset_eV": null, "reflectance_percent": {"450 nm": 56, "550 nm": 60, "633 nm": 65, "650 nm": 66}, "permittivity_at_633_nm": {"ε1": -8.6, "ε2": 26}, "interband_ε2": {"0.5 eV": 79, "0.75 eV": 68, "1 eV": 55, "1.25 eV": 56, "1.5 eV": 42, "2 eV": 25, "3 eV": 16, "5 eV": 8.7}, "plasmonic_quality_−ε1/ε2_at_633_nm": 0.33, "colour_CIELAB": {"L*": 82, "a*": 2, "b*": 4, "C*": 4}, "sunlight_absorbed_by_an_opaque_piece_percent": 35, "daylight_through_a_10_nm_film_percent": 19, "width_of_hyperbolic_range_eV": 0.0, "absorption_of_a_small_sphere_in_water_um2_per_um3": {"400 to 700 nm": 13, "700 to 1350 nm": 3.1}, "mean_interband_ε2_from_800_to_2500_nm": 59}, "ground_state": {"method": "r²SCAN", "program": "dft", "energy_above_hull_meV_per_atom": 35, "magnetic_order": "none"}, "notes_on_the_results": {"notes": ["The free electrons' plasma energy is 3.03 eV (3.2 across c and 2.6 along c). The plasmon is given for light polarised across c, where the crystal conducts best. That polarisation's ε₁ first rises through zero at 0.46 eV, but with an ε₂ of 92 that is too damped to count as a plasmon. The lowest zero that is sharp, or has little loss, is the plasmon at 10.11 eV.", "For light polarised across c, the ε₂ of the transitions between bands is already over 1 at 0.3 eV, the lowest energy that is looked at, so no onset is given. A clear window, in which it stays under 1 just above the plasmon, is looked for only where the plasmon lies under 5 eV.", "At 633 nm, depending on the polarisation, it reflects 63% across c and 67% along c, a contrast of 4 points.", "The absorption of a small sphere of it in water has no strong, clear peak between 0.5 and 5 eV, but rises to 61 μm² per μm³ by 5 eV. The sphere's plasmon needs ε₁ near −3.5 and a small ε₂.", "From 0.65 eV to 0.94 eV, ε₁ is negative for one polarisation and positive for another, and that is the widest of several such stretches. But to count as hyperbolic it has to be larger in size than ε₂ in both, and no such range is 0.05 eV wide. Within that stretch it comes nearest at 0.76 eV, where ε is −4.7 + 70i across c and 19 + 66i along c."]}, "run_times": {"this_property": ["r²SCAN single point with independent-particle optics (12 atoms, 320 k-points, 238 bands, k·p interpolation between the k-points): 5.5 min on 4 vCPUs (Intel Xeon)."]}}